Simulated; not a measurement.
{"formula": "CuAu6Zn2", "space_group": "C2/m", "property": "Bader charges", "method": {"name": "r²SCAN, with Bader's analysis of the density", "program": "our DFT code", "known_error": "In our tests on over 100 crystals, our DFT code's and VASP's mean charges of an element differed by 0.01 e in the median, and by about 0.3 e at most, in perchlorates, where our DFT code's match a calculation with all the electrons."}, "notes": ["Sites are numbered by element in the order of the structure's list, and are given only where an element's atoms differ by 0.05 e or more.", "A Bader charge is not an oxidation state: in a salt it's usually smaller, and in an alloy it also counts how the atoms share the space.", "Our own script averages the atoms' charges, and gives any maximum of the density on a bond between two like atoms of a non-metal or metalloid to those atoms.", "Electrons between the atoms, as in an electride, count as an atom's unless the density has a maximum there.", "The values leave out spin–orbit coupling."], "structure": {"cell": {"a": 8.766, "b": 4.083, "c": 8.447, "beta": 106.21}, "sites": [["Cu", "2a", 0, 0, 0], ["Au", "4i", -0.0006, 0, 0.3134], ["Au", "4i", 0.3329, 0, 0.4393], ["Au", "4i", 0.3438, 0, 0.0912], ["Zn", "4i", 0.3272, 0, 0.7709]], "relaxed_in": "r²SCAN", "starting_structure": "a calculated one from the Alexandria database"}, "values": {"mean_charges_e": {"Cu": 0.34, "Au": -0.28, "Zn": 0.69}, "charges_of_unlike_sites_e": {"Au1": -0.28, "Au2": -0.21, "Au3": -0.36}, "mean_basin_volumes_Å3": {"Cu": 11.5, "Au": 18.5, "Zn": 11.3}}, "ground_state": {"method": "r²SCAN", "program": "our DFT code", "energy_above_hull_meV_per_atom": 11, "magnetic_order": "none"}, "notes_on_the_results": {"notes": ["The remaining notes are on the crystal's structure and ground state.", "Another structure of this formula, one from Alexandria in space group P4_2/mnm, lies 8 meV per atom below the crystal."]}, "run_times": {"this_property": ["Our DFT code, r²SCAN single point with Bader charges (9 atoms, 675 k-points): 25 s on 16 vCPUs (Intel Xeon)."]}}